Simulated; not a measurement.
{"formula": "RaCl2", "space_group": "Fm-3m", "property": "band gap under pressure", "method": {"name": "r²SCAN+rVV10, from cells of slightly less and more volume with the shape and atoms relaxed, at 0 K", "program": "dft", "known_error": "In our tests of r²SCAN on nine mostly stiff crystals without moments, the gap's dE/d ln V was on average 1.0 eV from the measured one and its dE/dP 7 meV per GPa, though a soft crystal's error per GPa can be many times that."}, "notes": ["The slopes leave out spin–orbit coupling, which can change them.", "The remaining notes are on the crystal's structure and ground state.", "Nearly all the compounds of Ra from which the hull is built are copies of like elements' compounds, so a missing competing phase is likelier than usual.", "The gap of a halide in r²SCAN+rVV10 is typically 25 to 35% too narrow, by our tests."], "caution": "The crystal's structure or ground state is in some doubt; see the notes after the results.", "values": {"gap_slope_with_pressure_meV_per_GPa": 109, "gap_slope_with_log_volume_eV": -3.5, "least_direct_gap_slope_with_log_volume_eV": -3.31, "hydrostatic_bulk_modulus_GPa": 32.1}, "structure": {"cell": {"a": 7.476}, "sites": [["Ra", "4a", 0, 0, 0], ["Cl", "8c", 0.25, 0.25, 0.25]], "relaxed_in": "r²SCAN+rVV10", "starting_structure": "a guess, made by putting other elements into another crystal's structure, with its cell estimated from like compounds, by learned potentials and a fit to DFT's volumes"}, "ground_state": {"method": "r²SCAN+rVV10", "program": "dft", "energy_above_hull_meV_per_atom": 15, "band_gap_eV": 5.69, "band_gap_with_spin_orbit_eV": 5.66, "magnetic_order": "none"}, "notes_on_the_results": {"notes": ["With 2% less and more volume (steps of 0.02 in ln V), and the shape and atoms relaxed, the pressure changes by +0.67 and −0.61 GPa, which is a bulk modulus of 32.1 GPa.", "The r²SCAN+rVV10 gap changes by +70 meV when squeezed and by −69 meV when stretched, so dE/d ln V is −3.50 eV and dE/dP is 109.0 meV per GPa.", "The least direct gap changes by +67 meV when squeezed and by −66 meV when stretched, so its dE/d ln V is −3.31 eV and its dE/dP is 103.3 meV per GPa.", "The remaining notes are on the crystal's structure and ground state.", "The crystal lies 15 meV per atom above another structure of this formula, one built by analogy with a form of BaCl₂, in space group Pnma."]}, "run_times": {"this_property": ["r²SCAN+rVV10 relaxation in a fixed cell, 3 runs (3 atoms, 7×7×7 k-mesh, 1 step): 14 s each on 4 vCPUs (Intel Xeon), summing to 42 s.", "r²SCAN+rVV10 single point with band energies, 3 runs (3 atoms, 5×5×5 k-mesh, bands at 21 k-points): 8 to 9 s each on 4 vCPUs (Intel Xeon), summing to 26 s.", "Together these used 4.5 vCPU-minutes."]}}